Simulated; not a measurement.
{"formula": "LaMg6In4", "space_group": "P-6m2", "property": "orbital make-up of the electronic states", "method": {"name": "r²SCAN, with Löwdin's projections of the states", "program": "our DFT code", "known_error": "In our tests on 61 crystals, our DFT code and VASP agreed within 0.05 eV on a centre and 1 point on a share nine times in ten, but another choice of orbitals often changes a share by 10 to 60% of itself, and typically moves a centre by 0.1 eV, or by 0.3 for an early metal's d and 0.7 for a metal's p."}, "notes": ["Our DFT code projects the states on free atoms' orbitals, made orthogonal by Löwdin's method, and our own script averages over energy, so counts and shares are approximate.", "A shell's centre is the mean energy of the middle 80% of its filled states, over all its element's atoms, and its marks are the means around their 10% and 90% points. Its count includes its share of the bonds, so a formally empty shell has one too.", "Energies are from the Fermi level, and states are counted down to −12 eV, or −17 for La 5d, In 5s and In 5p. A shell may have gaps between its marks, so its centre is a mean and needn't be a level. Weight in a distant band can pull a mark far out, and the centre too.", "Densities of states are of both spins, and are converged to about 5%, except beside narrow peaks and in dips. Those at the Fermi level are averaged over about 0.1 eV, so beside a steep edge they take in its tail.", "The rest of the states lies in shells that aren't named, such as most elements' outer s, or in no orbital, as between the atoms. Most metals' empty p shells aren't projected on, so their neighbours' counts and shares take in part of that weight.", "The d shell of La is wide enough to take in part of the neighbours' states, so its weight in the filled states and at the Fermi level can be too high.", "The f shell of La is empty in the free atom, so its count is mixed in from other states, and its weight in the filled states and at the Fermi level depends much on the projection.", "These states are calculated without spin–orbit coupling, which would split In 5p."], "structure": {"cell": {"a": 8.254, "c": 4.594}, "sites": [["La", "1a", 0, 0, 0], ["Mg", "3j", 0.5342, 0.4658, 0], ["Mg", "3k", 0.2065, 0.7935, 0.5], ["In", "1c", "1/3", "2/3", 0], ["In", "3k", 0.8055, 0.1945, 0.5]], "relaxed_in": "r²SCAN", "starting_structure": "a calculated one from the Alexandria database"}, "values": {"filled_shells": {"La 5d": {"electrons_per_atom": 2.2, "centre_eV": -1.94, "lower_mark_eV": -5.2, "upper_mark_eV": -0.4}, "La 4f": {"electrons_per_atom": 0.2, "centre_eV": -0.84, "lower_mark_eV": -2.7, "upper_mark_eV": -0.1}, "In 5s": {"electrons_per_atom": 1.5, "centre_eV": -5.92, "lower_mark_eV": -7.9, "upper_mark_eV": -2.5}, "In 5p": {"electrons_per_atom": 3.3, "centre_eV": -2.33, "lower_mark_eV": -5.1, "upper_mark_eV": -0.6}}, "states_at_the_fermi_level_per_eV_per_atom": 0.34, "mean_states_per_eV_per_atom_in_ranges_from_the_fermi_level": {"−1.5 to 0 eV": 0.38, "−0.3 to 0 eV": 0.3, "0 to 0.3 eV": 0.43, "0 to 1.5 eV": 1.19}, "shares_at_the_fermi_level_percent": {"In 5p": 55, "La 5d": 17, "In 5s": 6, "La 4f": 5, "the rest": 16}, "states_at_the_fermi_level_per_eV_per_atom_of_its_element": {"La 5d": 0.64, "La 4f": 0.19, "In 5s": 0.054, "In 5p": 0.51}}, "ground_state": {"method": "r²SCAN", "program": "our DFT code", "energy_above_hull_meV_per_atom": 41, "magnetic_order": "none"}, "notes_on_the_results": {"notes": ["Within 1.5 eV of the Fermi level the density of states, per eV and atom and averaged over about 0.1 eV, is highest (4.18) at +1.35 eV. It stays above half of that from +1.18 to +1.48 eV. Within 1.5 eV of the Fermi level it is lowest (0.29) at −0.05 eV."]}, "run_times": {"this_property": ["Our DFT code, r²SCAN single point with density of states (11 atoms, 200 k-points, 1,134-point k-mesh for the density of states): 32 s on 16 vCPUs (AMD EPYC)."]}}